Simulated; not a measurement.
{"formula": "K3CeBr7", "space_group": "Cm", "property": "refractive index and optical absorption", "method": {"name": "r²SCAN+rVV10 by independent particles, moved to HSE06's gap, without excitons, local fields, phonons or spin–orbit coupling", "program": "dft", "known_error": "In our tests on 54 crystals with direct gaps over 1.2 eV, it missed the refractive index measured below the gap by 3% on average, while Abbe numbers were about a quarter too high, and absorption near the edge was often only half the measured."}, "notes": ["The onsets share the error of HSE06's gap. In our three tests on gaps that end in an empty f level, HSE06 without spin–orbit coupling lay 0 to 1.1 eV above the measured optical gap.", "Coordinates of k are in the reciprocal axes of the conventional cell.", "The remaining notes are on the crystal's structure and ground state.", "r²SCAN leaves the 4f electron of trivalent Ce at the Fermi level, which can make an insulator a metal. A partly filled 4f shell has several states in r²SCAN, and a calculation can end in one that is up to 0.1 eV per atom above the lowest."], "caution": "Some of these results are doubtful; see the notes after them.", "values": {"refractive_index_at_long_wavelengths": 1.93, "electronic_permittivity": 3.71, "refractive_index_at_589_nm": 1.91, "refractive_index_at_589_nm_by_polarisation": {"nearly perpendicular to the ab plane": 1.71, "at 3° from a": 2.01, "along b": 2.03}, "birefringence_at_long_wavelengths": 0.161, "birefringence_at_589_nm": 0.316, "abbe_number": null, "onset_of_direct_absorption_at_1_per_μm_eV": 1.63, "onset_above_band_gap_eV": 0.08, "onset_of_direct_absorption_at_10_per_μm_eV": 1.91, "direct_absorption_at_589_nm_per_μm": 5.0, "efficiency_of_an_ideal_solar_cell_0.5_μm_thick_by_direct_absorption_percent": 28.9}, "structure": {"cell": {"a": 11.169, "b": 10.112, "c": 8.549, "beta": 126.24}, "sites": [["K", "2a", 0, 0, 0], ["K", "4b", 0.0098, 0.2832, 0.6044], ["Ce", "2a", 0.5613, 0, 0.1585], ["Br", "2a", 0.3613, 0, 0.258], ["Br", "2a", 0.7068, 0, 0.9779], ["Br", "2a", 0.8708, 0, 0.5294], ["Br", "4b", 0.1233, 0.2388, 0.325], ["Br", "4b", 0.3618, 0.1773, 0.8448]], "relaxed_in": "r²SCAN+rVV10", "starting_structure": "a calculated one from the Alexandria database"}, "ground_state": {"method": "r²SCAN+rVV10", "program": "dft", "energy_above_hull_meV_per_atom": 58, "magnetic_order": "none"}, "notes_on_the_results": {"notes": ["Every transition is moved up by 0.94 eV, which makes the least direct gap 1.54 eV, as in HSE06. That is also its band gap.", "The transition across r²SCAN+rVV10's least direct gap, at the zone-boundary point k = (0, 0, 0.5), is forbidden or nearly so: its Kane energy 2|p|²/m is under 0.01 eV. No transition at that point up to 3.0 eV higher has a mean Kane energy of 1 eV.", "Some polarisation reaches 1 per μm at 1.55 eV, and at 1.85 eV all of them do, a spread of 0.30 eV. The first polarisation lies along b and the last at 7° from a, 90° apart.", "Up to 9 eV, the mean ε₂, smoothed by 0.1 eV, has peaks of 1.9 at 1.9 eV, 2.1 at 2.4 eV, 1.1 at 4.2 eV and 3.4 at 8.1 eV.", "Light of 589 nm lies above the direct gap, so the index there is the real part of a complex one, which we haven't tested and which can change fast with the wavelength. The mean index doesn't rise from 656 nm to 486, where it is 2.26 and 1.86, so it has no Abbe number.", "Sunlight (AM1.5G) offers 27.5 mA/cm² above the band gap of 1.54 eV, of which a film 500 nm thick on a mirror, with no reflection at its front, absorbs 25.2. With only the radiative loss of a perfect absorber with that gap, a film's efficiency would be 28.9%. That is as uncertain as the absorption near the edge.", "The shift exceeds the gap that it corrects, so the strength of the absorption near the edge is uncertain. r²SCAN+rVV10 misplaces the f levels of Ce, so the transitions from or to them are unreliable.", "Spin–orbit coupling, which is left out, narrows the band gap by 0.09 eV, and may move the onsets by as much.", "The remaining notes are on the crystal's structure and ground state.", "At its size, the gap in r²SCAN+rVV10 is typically 20 to 40% too narrow, by our tests, and can be under half the real one.", "Its Ce comes out tetravalent, with no moment, which is doubtful in a compound without N, O, F or Cl: in our tests Ce was trivalent in all 30 such compounds that had a gap and a measured structure, though most of their formulas ask for that. So the real crystal, if it exists, may have moments on Ce, and then a narrower gap or none, whatever the method's usual error."]}, "run_times": {"this_property": ["HSE06 single point with band energies (11 atoms, 45 k-points, bands at 5 k-points): 6.4 min on 16 vCPUs (Intel Xeon).", "r²SCAN+rVV10 single point with independent-particle optics (11 atoms, 80 k-points, 123 bands, k·p interpolation between the k-points): 2.6 min on 4 vCPUs (Intel Xeon).", "r²SCAN+rVV10 single point with independent-particle optics (11 atoms, 80 k-points, 1 k-point for the optics, 31 empty bands): 87 s on 4 vCPUs (Intel Xeon).", "Together these used 2.0 vCPU-hours."]}}